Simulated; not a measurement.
{"formula": "SrAu3Sn", "space_group": "I4mm", "property": "Bader charges", "method": {"name": "r²SCAN, with Bader's analysis of the density", "program": "our DFT code", "known_error": "In our tests on over 100 crystals, our DFT code's and VASP's mean charges of an element differed by 0.01 e in the median, and by about 0.3 e at most, in perchlorates, where our DFT code's match a calculation with all the electrons."}, "notes": ["Sites are numbered by element in the order of the structure's list, and are given only where an element's atoms differ by 0.05 e or more.", "A Bader charge is not an oxidation state: in a salt it's usually smaller, and in an alloy it also counts how the atoms share the space.", "Our own script averages the atoms' charges, and gives any maximum of the density on a bond between two like atoms of a non-metal or metalloid to those atoms.", "Electrons between the atoms, as in an electride, count as an atom's unless the density has a maximum there.", "The values leave out spin–orbit coupling."], "structure": {"cell": {"a": 5, "c": 9.781}, "sites": [["Sr", "2a", 0, 0, 0], ["Au", "2a", 0, 0, 0.3662], ["Au", "4b", 0, 0.5, 0.243], ["Sn", "2a", 0, 0, 0.6361]], "relaxed_in": "r²SCAN", "starting_structure": "a calculated one from the Alexandria database"}, "values": {"mean_charges_e": {"Sr": 1.51, "Au": -0.66, "Sn": 0.48}, "charges_of_unlike_sites_e": {"Au1": -0.59, "Au2": -0.7}, "mean_basin_volumes_Å3": {"Sr": 20.1, "Au": 26.6, "Sn": 22.3}}, "ground_state": {"method": "r²SCAN", "program": "our DFT code", "energy_above_hull_meV_per_atom": 36, "magnetic_order": "none"}, "run_times": {"this_property": ["Our DFT code, r²SCAN single point with Bader charges (5 atoms, 800 k-points): 30 s on 4 vCPUs (Intel Xeon)."]}}